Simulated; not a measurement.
{"subject": "Diffusion of P along the (10-12)[1-210] symmetric tilt boundary of Ru (hcp)", "series": ["Solutes and the host's own atoms diffusing along the (10-12)[1-210] symmetric tilt boundary of Ru (hcp), in which the moving element changes", "Diffusion of P along grain boundaries of Ru (hcp), in which the boundary changes", "Diffusion of P along the (10-12)[1-210] symmetric tilt boundary of metals, in which the host changes"], "method": "Plane-wave PAW r²SCAN, at a cutoff of 450 eV, with no spin–orbit coupling, zero-point energy, tunnelling or entropy. The periodic cell has 128 sites and one defect, 8.3 Å from its images. Its size is fixed, as are the atoms at its second boundary, 12.7 Å away. The perfect crystal's cell has 96 sites, and meshes that are about as dense. A learned potential proposed the defect's forms and the hops between them, some of several atoms at once, within about 4.5 Å of the boundary. An optimiser of ours then relaxed on r²SCAN's forces the forms that might be lowest, and the forms and saddles of the lowest routes, aiming at 0.03 eV/Å, on 6 k-points and with a Gaussian smearing of 0.25 eV. Those runs had no spin. It passed by those of the host's hops that the potential, corrected by the case's DFT results, put about 0.3 eV or more under their route's top. Hops in which atoms pass from site to site in a ring round the cell were left out. Each relaxed hop was traced from end to end, in steps that move no atom by more than about 1 Å, so a short one may have no points but its ends and its top. No frequencies were calculated. Each energy is a single point on 36 k-points, with a search for lower electronic states, extrapolated from a smearing of 0.15 eV. There the program solves a few k-points and interpolates to the rest, and the search's trials take a coarser mesh. The other methods are such single points on r²SCAN's deciding structures, on 36 k-points, scaled to their own volume of Ru: PBEsol (360 eV, lengths × 0.9954) and RPBE (360 eV, lengths × 1.0116). Lengths, charges and moments are r²SCAN's. A route is a chain of hops that carries P on without end, at least partly along the named direction, and its migration barrier is its highest point over that defect's lowest form. A guest and its vacancy or extra atom travel together, within about half the cell's width, so routes on which they part are left out. Each activation energy counts from the lowest state in its own cell, so where the boundary binds the mover it can have a higher one than the crystal and still carry more. An activation energy adds the cost of forming that defect from the lowest state of P in the same cell, with the host's atoms taken from or given to the perfect crystal.", "known_errors": "In random cases without a gap, a second search, twice as hard and on another potential, changed the easiest direction's value by 0.03 eV on average (2% of the mean value), and by over 0.1 eV in 4 of 32, and the other direction's by 0.02 eV on average (1% of the mean value), and by over 0.1 eV in 3 of 32. In tests, mostly of metals' grain boundaries, a new search in a cell of about twice the area changed the easiest direction's value by 0.15 eV on average (8% of the mean value), and by over 0.1 eV in 7 of 12, and the other direction's by 0.13 eV on average (6% of the mean value), and by over 0.1 eV in 3 of 11. One ordered boundary or interface at 0 K isn't a real one, which is more disordered and has many routes.", "lab_check": "This sort missed its lab check, of activation energies in metals. Differences between guests in one metal were off by 0.41 eV, or 148% of their measured size. Differences between metals' self-diffusion were off by 0.50 eV, or 54% of their measured size. Most guests' measurements are of the triple product, which includes segregation, and were compared with the route's top over the guest in the perfect crystal. The median of three of our higher-energy boundaries stood for a polycrystal. Each was taken in its easiest direction, though a real polycrystal needs the harder ones too.", "clean_boundary": {"method": "r²SCAN", "crystal": "hcp", "disorientation_deg": 84.59, "energy_J_m2": 0.97, "excess_volume_A": 0.09, "work_of_separation_J_m2": 5.69, "roomiest_hole_radius_A": 1.89, "roomiest_hole_radius_in_the_bulk_A": 1.89, "repeat_in_coincidence_cells": 1, "found_by": "A search of 2,447 trials on interatomic potentials, ranked by the learned PET-MAD, varied the grains' slide, the boundary's number of atoms and its repeat, at the crystal's composition. r²SCAN relaxed the lowest candidates, and this is the lowest of those that ended soundly, or the simplest that ties with it."}, "doubts": ["Some of these results are doubtful; see the notes after them."], "in_the_perfect_crystal": [{"defect": "P on a site", "searched": {"PET-MAD": {"starts": 5, "forms": 1}, "r²SCAN": {"forms": 1}}, "forms": [{"form": "A", "P": {"neighbours_A": {"Ru": [2.63, 2.63, 2.63, 2.63, 2.63, 2.64, 2.71, 2.72, 2.72, 2.72, 2.73, 2.73]}, "next_atom_beyond_those_A": 3.78, "Voronoi_volume_A3": 13.5, "from_the_nearest_Ru_site_A": 0.01, "Bader_charge_e": -0.37}, "over_the_lowest_form_eV": {"r²SCAN": 0.0}}], "lowest_form_over_the_lowest_state_of_P_here_eV": {"r²SCAN": 0.0, "PBEsol": 0.0, "RPBE": 0.0}}, {"defect": "P in place of Ru, with one Ru vacancy", "searched": {"PET-MAD": {"starts": 40, "forms": 12, "paths": 40}, "r²SCAN": {"forms": 3, "paths": 2, "further_tops_looked_at": 1}}, "forms": [{"form": "A", "P": {"neighbours_A": {"Ru": [2.57, 2.57, 2.58, 2.58, 2.66, 2.69, 2.69, 2.72, 2.72, 2.81, 2.81]}, "next_atom_beyond_those_A": 3.72, "Voronoi_volume_A3": 14.6, "from_the_nearest_Ru_site_A": 0.11, "Bader_charge_e": -0.38}, "emptiest_Ru_site_before_it_was_emptied": {"neighbours_A": {"Ru": [2.64, 2.64, 2.64, 2.64, 2.64, 2.64, 2.7, 2.7, 2.7, 2.7, 2.7, 2.7]}, "next_atom_beyond_those_A": 3.78, "Voronoi_volume_A3": 13.5}, "nearest_atom_to_that_site_now_A": 2.54, "P_to_that_A": 2.54, "over_the_lowest_form_eV": {"r²SCAN": 0.0}}, {"form": "B", "P": {"neighbours_A": {"Ru": [2.31, 2.32, 2.32, 2.32]}, "next_atom_beyond_those_A": 3.02, "Voronoi_volume_A3": 16.4, "from_the_nearest_Ru_site_A": 1.31, "Bader_charge_e": -0.11}, "emptiest_Ru_site_before_it_was_emptied": {"neighbours_A": {"Ru": [2.64, 2.64, 2.64, 2.64, 2.64, 2.64, 2.7, 2.7, 2.7, 2.7, 2.7, 2.7]}, "next_atom_beyond_those_A": 3.78, "Voronoi_volume_A3": 13.5}, "nearest_atom_to_that_site_now_A": 1.33, "P_to_that_A": 1.33, "over_the_lowest_form_eV": {"r²SCAN": 0.08}}, {"form": "C", "P": {"neighbours_A": {"Ru": [2.57, 2.58, 2.59, 2.59, 2.59, 2.6, 2.69, 2.7, 2.75, 2.85, 2.86]}, "next_atom_beyond_those_A": 3.66, "Voronoi_volume_A3": 14.4, "from_the_nearest_Ru_site_A": 0.16, "Bader_charge_e": -0.39}, "emptiest_Ru_site_before_it_was_emptied": {"neighbours_A": {"Ru": [2.64, 2.64, 2.64, 2.64, 2.64, 2.64, 2.7, 2.7, 2.7, 2.7, 2.7, 2.7]}, "next_atom_beyond_those_A": 3.78, "Voronoi_volume_A3": 13.5}, "nearest_atom_to_that_site_now_A": 2.61, "P_to_that_A": 2.71, "over_the_lowest_form_eV": {"r²SCAN": 0.09}}], "lowest_form_over_the_lowest_state_of_P_here_eV": {"r²SCAN": 2.3, "PBEsol": 2.54, "RPBE": 2.17}, "main_hops": [{"hop": 1, "between_forms": ["A", "B"], "atoms_that_move_A": [["P", 1.21]], "P_at_the_top": {"neighbours_A": {"Ru": [2.35, 2.35, 2.35, 2.35]}, "next_atom_beyond_those_A": 2.86, "Voronoi_volume_A3": 16.2, "Bader_charge_e": -0.17}, "top_over_its_two_ends_eV": {"r²SCAN": [0.1, 0.02]}, "top_over_the_lowest_form_eV": {"r²SCAN": 0.1}}, {"hop": 2, "between_forms": ["A", "C"], "atoms_that_move_A": [["Ru", 2.57]], "Ru_at_the_top": {"neighbours_A": {"P": [2.25], "Ru": [2.42, 2.54, 2.72, 2.74, 2.82]}, "next_atom_beyond_those_A": 2.93, "Voronoi_volume_A3": 17.3, "Bader_charge_e": 0.05}, "top_over_its_two_ends_eV": {"r²SCAN": [1.32, 1.23]}, "top_over_the_lowest_form_eV": {"r²SCAN": 1.32}}], "lowest_route_in_any_direction": {"hops_in_a_repeat": 8, "repeat_A": 4.26, "highest_hop": 2, "migration_barrier_eV": {"r²SCAN": 1.32, "PBEsol": 1.42, "RPBE": 1.18}}}, {"defect": "P as an interstitial, or on a site beside an interstitial Ru atom", "searched": {"PET-MAD": {"starts": 87, "forms": 15, "paths": 246}, "r²SCAN": {"forms": 2, "paths": 1, "further_tops_looked_at": 11}}, "forms": [{"form": "A", "P": {"neighbours_A": {"Ru": [2.13, 2.13, 2.13, 2.13, 2.13, 2.13]}, "next_atom_beyond_those_A": 3.34, "Voronoi_volume_A3": 9.7, "from_the_nearest_Ru_site_A": 1.89, "Bader_charge_e": 0.13}, "over_the_lowest_form_eV": {"r²SCAN": 0.0}}], "lowest_form_over_the_lowest_state_of_P_here_eV": {"r²SCAN": 3.06, "PBEsol": 3.37, "RPBE": 2.77}, "main_hops": [{"hop": 1, "between_forms": ["A", "A"], "atoms_that_move_A": [["P", 2.71]], "P_at_the_top": {"neighbours_A": {"Ru": [2.04, 2.07, 2.07, 2.17]}, "next_atom_beyond_those_A": 2.85, "Voronoi_volume_A3": 11.5, "Bader_charge_e": 0.52}}], "lowest_route_in_any_direction": {"hops_in_a_repeat": 1, "repeat_A": 2.7, "highest_hop": 1}}], "at_the_boundary": [{"defect": "P on a site", "searched": {"PET-MAD": {"starts": 22, "forms": 6}, "r²SCAN": {"forms": 1}}, "forms": [{"form": "A", "P": {"height_A": 0.0, "neighbours_A": {"Ru": [2.47, 2.48, 2.48, 2.48, 2.56, 2.56, 2.56, 2.56, 2.62, 2.81, 2.81]}, "next_atom_beyond_those_A": 3.51, "Voronoi_volume_A3": 12.4, "from_the_nearest_Ru_site_A": 0.08, "Bader_charge_e": -0.33}, "over_the_lowest_form_eV": {"r²SCAN": 0.0}}], "lowest_form_over_the_lowest_state_of_P_here_eV": {"r²SCAN": 0.0, "PBEsol": 0.0, "RPBE": 0.0}}, {"defect": "P in place of Ru, with one Ru vacancy", "searched": {"PET-MAD": {"starts": 122, "forms": 98, "paths": 220}, "r²SCAN": {"forms": 12, "paths": 12}}, "forms": [{"form": "A", "P": {"height_A": 0.0, "neighbours_A": {"Ru": [2.43, 2.43, 2.5, 2.5, 2.51, 2.51, 2.55, 2.55, 2.68, 2.88]}, "next_atom_beyond_those_A": 3.47, "Voronoi_volume_A3": 12.6, "from_the_nearest_Ru_site_A": 0.13, "Bader_charge_e": -0.35}, "emptiest_Ru_site_before_it_was_emptied": {"height_A": 0.0, "neighbours_A": {"Ru": [2.53, 2.53, 2.53, 2.53, 2.59, 2.64, 2.64, 2.64, 2.64, 2.7, 2.7]}, "next_atom_beyond_those_A": 3.55, "Voronoi_volume_A3": 12.9}, "nearest_atom_to_that_site_now_A": 2.38, "P_to_that_A": 2.66, "over_the_lowest_form_eV": {"r²SCAN": 0.0}}, {"form": "B", "P": {"height_A": 2.13, "neighbours_A": {"Ru": [2.39, 2.42, 2.45, 2.5, 2.5, 2.53, 2.57, 2.7, 2.93]}, "next_atom_beyond_those_A": 3.15, "Voronoi_volume_A3": 13.3, "from_the_nearest_Ru_site_A": 0.2, "Bader_charge_e": -0.35}, "emptiest_Ru_site_before_it_was_emptied": {"height_A": 1.95, "neighbours_A": {"Ru": [2.53, 2.53, 2.59, 2.6, 2.6, 2.67, 2.67, 2.7, 2.7, 2.81, 2.93, 2.93]}, "next_atom_beyond_those_A": 3.66, "Voronoi_volume_A3": 13.6}, "nearest_atom_to_that_site_now_A": 2.24, "P_to_that_A": 2.8, "over_the_lowest_form_eV": {"r²SCAN": 1.13}}, {"form": "C", "P": {"height_A": 2.04, "neighbours_A": {"Ru": [2.41, 2.45, 2.48, 2.49, 2.54, 2.66, 2.68, 2.76, 2.9]}, "next_atom_beyond_those_A": 3.12, "Voronoi_volume_A3": 14.3, "from_the_nearest_Ru_site_A": 0.2, "Bader_charge_e": -0.33}, "emptiest_Ru_site_before_it_was_emptied": {"height_A": 0.0, "neighbours_A": {"Ru": [2.53, 2.53, 2.53, 2.53, 2.59, 2.64, 2.64, 2.64, 2.64, 2.7, 2.7]}, "next_atom_beyond_those_A": 3.55, "Voronoi_volume_A3": 12.9}, "nearest_atom_to_that_site_now_A": 2.34, "P_to_that_A": 2.49, "over_the_lowest_form_eV": {"r²SCAN": 1.23}}, {"form": "D", "P": {"height_A": 3.06, "neighbours_A": {"Ru": [2.41, 2.44, 2.49, 2.52, 2.53, 2.55, 2.64, 2.69, 2.74, 2.88]}, "next_atom_beyond_those_A": 3.4, "Voronoi_volume_A3": 13.9, "from_the_nearest_Ru_site_A": 0.26, "Bader_charge_e": -0.33}, "emptiest_Ru_site_before_it_was_emptied": {"height_A": 1.31, "neighbours_A": {"Ru": [2.62, 2.64, 2.64, 2.65, 2.65, 2.67, 2.67, 2.7, 2.7, 2.71, 2.71, 2.81]}, "next_atom_beyond_those_A": 3.66, "Voronoi_volume_A3": 13.6}, "nearest_atom_to_that_site_now_A": 2.34, "P_to_that_A": 2.59, "over_the_lowest_form_eV": {"r²SCAN": 1.52}}, {"form": "E", "P": {"height_A": 1.09, "neighbours_A": {"Ru": [2.42, 2.47, 2.49, 2.49, 2.52, 2.52, 2.53]}, "next_atom_beyond_those_A": 2.83, "Voronoi_volume_A3": 13.5, "from_the_nearest_Ru_site_A": 0.45, "Bader_charge_e": -0.36}, "emptiest_Ru_site_before_it_was_emptied": {"height_A": 1.31, "neighbours_A": {"Ru": [2.62, 2.64, 2.64, 2.65, 2.65, 2.67, 2.67, 2.7, 2.7, 2.71, 2.71, 2.81]}, "next_atom_beyond_those_A": 3.66, "Voronoi_volume_A3": 13.6}, "nearest_atom_to_that_site_now_A": 2.29, "P_to_that_A": 2.74, "over_the_lowest_form_eV": {"r²SCAN": 1.68}}, {"form": "F", "P": {"height_A": 1.15, "neighbours_A": {"Ru": [2.41, 2.44, 2.48, 2.51, 2.52, 2.67, 2.68, 2.92, 2.95, 2.95, 3.07]}, "next_atom_beyond_those_A": 3.52, "Voronoi_volume_A3": 14.2, "from_the_nearest_Ru_site_A": 0.51, "Bader_charge_e": -0.33}, "emptiest_Ru_site_before_it_was_emptied": {"height_A": 2.92, "neighbours_A": {"Ru": [2.6, 2.6, 2.63, 2.63, 2.63, 2.65, 2.65, 2.7, 2.7, 2.74, 2.74, 2.94]}, "next_atom_beyond_those_A": 3.77, "Voronoi_volume_A3": 13.6}, "nearest_atom_to_that_site_now_A": 2.29, "P_to_that_A": 2.43, "over_the_lowest_form_eV": {"r²SCAN": 1.79}}], "lowest_form_over_the_lowest_state_of_P_here_eV": {"r²SCAN": 0.97, "PBEsol": 1.11, "RPBE": 0.93}, "main_hops": [{"hop": 1, "between_forms": ["B", "B"], "atoms_that_move_A": [["P", 2.88]], "P_at_the_top": {"height_A": 2.18, "neighbours_A": {"Ru": [2.2, 2.21, 2.22]}, "next_atom_beyond_those_A": 2.67, "Voronoi_volume_A3": 16.1, "Bader_charge_e": -0.04}, "top_over_its_two_ends_eV": {"r²SCAN": [0.56, 0.56]}, "top_over_the_lowest_form_eV": {"r²SCAN": 1.69}}, {"hop": 2, "between_forms": ["D", "F"], "atoms_that_move_A": [["P", 2.41]], "P_at_the_top": {"height_A": 1.74, "neighbours_A": {"Ru": [2.26, 2.3, 2.36, 2.43]}, "next_atom_beyond_those_A": 2.73, "Voronoi_volume_A3": 15.7, "Bader_charge_e": -0.19}, "top_over_its_two_ends_eV": {"r²SCAN": [0.46, 0.19]}, "top_over_the_lowest_form_eV": {"r²SCAN": 1.98}}, {"hop": 3, "between_forms": ["B", "C"], "atoms_that_move_A": [["Ru", 2.05]], "Ru_at_the_top": {"height_A": 1.23, "neighbours_A": {"P": [2.3], "Ru": [2.55, 2.61, 2.65, 2.73, 2.76, 3.02]}, "next_atom_beyond_those_A": 3.14, "Voronoi_volume_A3": 16.9, "Bader_charge_e": 0.04}, "top_over_its_two_ends_eV": {"r²SCAN": [0.93, 0.83]}, "top_over_the_lowest_form_eV": {"r²SCAN": 2.06}}, {"hop": 4, "between_forms": ["F", "E"], "atoms_that_move_A": [["Ru", 2.17]], "Ru_at_the_top": {"height_A": 1.93, "neighbours_A": {"P": [2.3], "Ru": [2.5, 2.63, 2.64, 2.65, 2.88]}, "next_atom_beyond_those_A": 3.01, "Voronoi_volume_A3": 16.8, "Bader_charge_e": 0.04}, "top_over_its_two_ends_eV": {"r²SCAN": [0.9, 1.01]}, "top_over_the_lowest_form_eV": {"r²SCAN": 2.69}}], "lowest_route_along_[1-210]": {"hops_in_a_repeat": 8, "repeat_A": {"[1-210]": 2.7, "[10-1-1]": 0.0}, "highest_hop": 3, "migration_barrier_eV": {"r²SCAN": 2.06, "PBEsol": 2.17, "RPBE": 1.88}}, "lowest_route_along_[10-1-1]": {"hops_in_a_repeat": 12, "repeat_A": {"[1-210]": 0.0, "[10-1-1]": 6.33}, "highest_hop": 4, "migration_barrier_eV": {"r²SCAN": 2.69, "PBEsol": 2.8, "RPBE": 2.47}}}, {"defect": "P as an interstitial, or on a site beside an interstitial Ru atom", "searched": {"PET-MAD": {"starts": 127, "forms": 30, "paths": 863}, "r²SCAN": {"forms": 8, "paths": 12, "further_tops_looked_at": 34}}, "forms": [{"form": "A", "P": {"height_A": 1.08, "neighbours_A": {"Ru": [2.14, 2.18, 2.18, 2.23, 2.41, 2.41]}, "next_atom_beyond_those_A": 2.99, "Voronoi_volume_A3": 11.4, "from_the_nearest_Ru_site_A": 1.74, "Bader_charge_e": 0.01}, "over_the_lowest_form_eV": {"r²SCAN": 0.0}}, {"form": "B", "P": {"height_A": 2.04, "neighbours_A": {"Ru": [2.17, 2.18, 2.18, 2.19, 2.39, 2.44]}, "next_atom_beyond_those_A": 3.05, "Voronoi_volume_A3": 11.5, "from_the_nearest_Ru_site_A": 1.43, "Bader_charge_e": 0.01}, "over_the_lowest_form_eV": {"r²SCAN": 0.69}}, {"form": "C", "P": {"height_A": 3.67, "neighbours_A": {"Ru": [2.18, 2.22, 2.29, 2.31, 2.43]}, "next_atom_beyond_those_A": 2.7, "Voronoi_volume_A3": 12.0, "from_the_nearest_Ru_site_A": 0.77, "Bader_charge_e": -0.12}, "Ru_atom_farthest_off_a_site": {"height_A": 1.57, "neighbours_A": {"P": [2.18], "Ru": [2.3, 2.33, 2.35, 2.62, 2.65, 2.68, 2.78]}, "next_atom_beyond_those_A": 3.14, "Voronoi_volume_A3": 12.5, "from_the_nearest_Ru_site_A": 1.44}, "P_to_that_A": 2.18, "host_atoms_well_off_their_sites": 1, "over_the_lowest_form_eV": {"r²SCAN": 2.31}}], "lowest_form_over_the_lowest_state_of_P_here_eV": {"r²SCAN": 1.53, "PBEsol": 1.78, "RPBE": 1.38}, "main_hops": [{"hop": 1, "between_forms": ["A", "A"], "atoms_that_move_A": [["P", 2.71]], "P_at_the_top": {"height_A": 1.26, "neighbours_A": {"Ru": [2.05, 2.1, 2.28, 2.28, 2.51, 2.52, 2.67]}, "next_atom_beyond_those_A": 2.98, "Voronoi_volume_A3": 11.2, "Bader_charge_e": 0.04}, "top_over_its_two_ends_eV": {"r²SCAN": [1.11, 1.11]}, "top_over_the_lowest_form_eV": {"r²SCAN": 1.11}}, {"hop": 2, "between_forms": ["B", "C"], "atoms_that_move_A": [["P", 3.94], ["Ru", 1.69], ["Ru", 1.05]], "P_at_the_top": {"height_A": 3.73, "neighbours_A": {"Ru": [2.04, 2.05, 2.05]}, "next_atom_beyond_those_A": 2.38, "Voronoi_volume_A3": 10.4, "Bader_charge_e": 0.36}, "top_over_its_two_ends_eV": {"r²SCAN": [2.58, 0.96]}, "top_over_the_lowest_form_eV": {"r²SCAN": 3.27}}], "lowest_route_along_[1-210]": {"hops_in_a_repeat": 1, "repeat_A": {"[1-210]": 2.7, "[10-1-1]": 0.0}, "highest_hop": 1, "migration_barrier_eV": {"r²SCAN": 1.11, "PBEsol": 1.1, "RPBE": 1.03}}, "lowest_route_along_[10-1-1]": {"hops_in_a_repeat": 2, "repeat_A": {"[1-210]": 2.7, "[10-1-1]": 6.33}, "highest_hop": 2, "migration_barrier_eV": {"r²SCAN": 3.27, "PBEsol": 3.36, "RPBE": 3.02}}}], "result": {"in the perfect crystal": {"carried_in_r²SCAN_by": "P in place of Ru, with one Ru vacancy", "activation_energy_eV": {"r²SCAN": 3.62, "PBEsol": 3.96, "RPBE": 3.35}}, "along [1-210]": {"carried_in_r²SCAN_by": "P as an interstitial, or on a site beside an interstitial Ru atom", "activation_energy_eV": {"r²SCAN": 2.63, "PBEsol": 2.88, "RPBE": 2.41}}, "along [10-1-1]": {"carried_in_r²SCAN_by": "P in place of Ru, with one Ru vacancy", "activation_energy_eV": {"r²SCAN": 3.65, "PBEsol": 3.91, "RPBE": 3.4}}, "segregation_energy_eV_negative_if_bound": {"r²SCAN": -1.5, "PBEsol": -1.52, "RPBE": -1.41}, "easiest_top_over_the_lowest_state_in_the_perfect_crystal_eV": {"r²SCAN": 1.14, "PBEsol": 1.36, "RPBE": 1.0}, "easiest_direction_less_the_perfect_crystal_eV": {"r²SCAN": -0.99, "PBEsol": -1.08, "RPBE": -0.94}, "agreement": "The methods agree on the sign. In r²SCAN, PBEsol and RPBE the activation energy is lower along the boundary. They span 0.14 eV, or 13% of the largest.", "with_the_segregation_energy_counted": {"about": "That difference plus the segregation energy is the change in the activation energy of the flux of P, while it's dilute and in equilibrium with the perfect crystal. A strongly bound one soon fills its sites, and then gains less.", "easiest_direction_less_the_perfect_crystal_eV": {"r²SCAN": -2.48, "PBEsol": -2.61, "RPBE": -2.35}, "agreement": "The methods agree on the sign. In r²SCAN, PBEsol and RPBE that flux has a lower activation energy along the boundary. They span 0.26 eV, or 10% of the largest."}, "log10_rates": {"about": "The common logarithm of (kT/h) exp(−E/kT), per second, with that activation energy as E. The prefactor is assumed, and entropies and correlation are left out, so it may be off by a few powers of ten.", "at_100_C": {"easiest direction": {"r²SCAN": -22.6, "PBEsol": -26.0, "RPBE": -19.7, "spread": 6.3}, "perfect crystal": {"r²SCAN": -36.0, "PBEsol": -40.6, "RPBE": -32.4, "spread": 8.2}}, "at_400_C": {"easiest direction": {"r²SCAN": -6.5, "PBEsol": -8.4, "RPBE": -4.9, "spread": 3.5}, "perfect crystal": {"r²SCAN": -14.0, "PBEsol": -16.5, "RPBE": -11.9, "spread": 4.6}}}}, "structures": {"of": "P as an interstitial, or on a site beside an interstitial Ru atom, at the boundary, relaxed in r²SCAN", "cell_A": [[5.4082, 6.3328, 0.0], [-5.4082, 6.3328, 0.0], [0.0, 0.0, 25.3881]], "boundary_at_z_A": 12.69, "symbols": "Ru Ru Ru Ru Ru Ru Ru Ru Ru Ru Ru Ru Ru Ru Ru Ru Ru Ru Ru Ru Ru Ru Ru Ru Ru Ru Ru Ru Ru Ru Ru Ru Ru Ru Ru Ru Ru Ru Ru Ru Ru Ru Ru Ru Ru Ru Ru Ru Ru Ru Ru Ru Ru Ru Ru Ru Ru Ru Ru Ru Ru Ru Ru Ru Ru Ru Ru Ru Ru Ru Ru Ru Ru Ru Ru Ru Ru Ru Ru Ru Ru Ru Ru Ru Ru Ru Ru Ru Ru Ru Ru Ru Ru Ru Ru Ru Ru Ru Ru Ru Ru Ru Ru Ru Ru Ru Ru Ru Ru Ru Ru Ru Ru Ru Ru Ru Ru Ru Ru Ru Ru Ru Ru Ru Ru Ru Ru Ru P", "lowest_form_A": [[-2.7, 10.18, 0.0], [-2.7, 7.59, 0.0], [-1.35, 12.03, 1.31], [-1.35, 9.3, 1.95], [-1.35, 9.3, 23.44], [-1.35, 12.03, 24.08], [0.0, 3.85, 0.0], [0.0, 1.26, 0.0], [1.35, 5.7, 1.31], [1.35, 2.97, 1.95], [1.35, 2.97, 23.44], [1.35, 5.7, 24.08], [0.0, 10.18, 0.0], [0.0, 7.59, 0.0], [1.35, 12.03, 1.31], [1.35, 9.3, 1.95], [1.35, 9.3, 23.44], [1.35, 12.03, 24.08], [2.7, 10.18, 0.0], [2.7, 7.59, 0.0], [4.06, 12.03, 1.31], [4.06, 9.3, 1.95], [4.06, 9.3, 23.44], [4.06, 12.03, 24.08], [-2.7, 7.31, 2.9], [-2.7, 11.06, 3.43], [-1.35, 9.08, 4.51], [-1.35, 6.49, 4.99], [-2.71, 10.81, 6.04], [-2.7, 8.21, 6.58], [-1.36, 12.54, 7.62], [-1.35, 9.95, 8.11], [-2.71, 7.95, 9.18], [-2.71, 11.72, 9.74], [-1.34, 9.7, 10.67], [-1.3, 7.1, 11.31], [-2.7, 8.85, 12.68], [-2.71, 11.44, 12.68], [-1.36, 6.96, 13.99], [-1.36, 9.65, 14.68], [-2.67, 11.66, 15.64], [-2.68, 7.92, 16.17], [-1.35, 9.91, 17.26], [-1.36, 12.5, 17.79], [-2.7, 8.17, 18.8], [-2.7, 10.77, 19.34], [-1.35, 6.46, 20.4], [-1.35, 9.06, 20.88], [-2.7, 11.05, 21.96], [-2.71, 7.3, 22.49], [-0.0, 0.98, 2.9], [0.0, 4.73, 3.43], [1.35, 2.74, 4.51], [1.35, 0.16, 4.99], [0.0, 4.48, 6.04], [-0.0, 1.88, 6.58], [1.35, 6.2, 7.63], [1.35, 3.62, 8.12], [0.01, 1.62, 9.18], [0.0, 5.38, 9.74], [1.35, 3.38, 10.7], [1.36, 0.75, 11.28], [0.0, 2.52, 12.68], [0.01, 5.11, 12.69], [1.36, 0.81, 14.08], [1.35, 3.41, 14.66], [-0.03, 5.33, 15.64], [-0.02, 1.59, 16.17], [1.35, 3.58, 17.25], [1.35, 6.16, 17.75], [0.0, 1.84, 18.8], [0.0, 4.44, 19.34], [1.35, 0.13, 20.4], [1.35, 2.72, 20.88], [0.0, 4.72, 21.96], [0.0, 0.97, 22.49], [0.0, 7.31, 2.9], [0.0, 11.07, 3.43], [1.35, 9.08, 4.51], [1.35, 6.49, 4.99], [0.0, 10.81, 6.04], [0.0, 8.22, 6.58], [1.35, 12.55, 7.59], [1.35, 9.96, 8.12], [0.01, 7.95, 9.19], [0.0, 11.7, 9.68], [1.35, 9.7, 10.7], [1.36, 6.99, 11.38], [0.0, 8.84, 12.7], [-0.18, 11.42, 12.24], [1.36, 6.93, 14.02], [1.35, 9.42, 14.84], [-0.01, 11.66, 15.72], [-0.04, 7.86, 16.21], [1.35, 9.9, 17.32], [1.35, 12.5, 17.78], [-0.0, 8.17, 18.82], [-0.01, 10.78, 19.36], [1.35, 6.46, 20.39], [1.35, 9.06, 20.88], [0.0, 11.05, 21.96], [0.0, 7.3, 22.48], [2.7, 7.31, 2.9], [2.71, 11.07, 3.43], [4.06, 9.08, 4.51], [4.06, 6.49, 4.99], [2.7, 10.81, 6.04], [2.7, 8.22, 6.58], [4.07, 12.54, 7.62], [4.06, 9.95, 8.11], [2.7, 7.95, 9.19], [2.7, 11.7, 9.68], [4.05, 9.7, 10.67], [4.01, 7.1, 11.31], [2.71, 8.84, 12.69], [2.89, 11.42, 12.24], [4.07, 6.96, 13.99], [4.07, 9.65, 14.68], [2.72, 11.67, 15.72], [2.75, 7.86, 16.21], [4.06, 9.91, 17.26], [4.06, 12.5, 17.79], [2.71, 8.17, 18.82], [2.71, 10.78, 19.36], [4.06, 6.46, 20.4], [4.06, 9.06, 20.88], [2.7, 11.05, 21.96], [2.7, 7.3, 22.48], [1.35, -1.39, 13.78]], "top_of_the_easiest_route_A": [[-2.7, 10.18, 0.0], [-2.7, 7.59, 0.0], [-1.35, 12.03, 1.31], [-1.35, 9.3, 1.95], [-1.35, 9.3, 23.44], [-1.35, 12.03, 24.08], [0.0, 3.85, 0.0], [0.0, 1.26, 0.0], [1.35, 5.7, 1.31], [1.35, 2.97, 1.95], [1.35, 2.97, 23.44], [1.35, 5.7, 24.08], [0.0, 10.18, 0.0], [0.0, 7.59, 0.0], [1.35, 12.03, 1.31], [1.35, 9.3, 1.95], [1.35, 9.3, 23.44], [1.35, 12.03, 24.08], [2.7, 10.18, 0.0], [2.7, 7.59, 0.0], [4.06, 12.03, 1.31], [4.06, 9.3, 1.95], [4.06, 9.3, 23.44], [4.06, 12.03, 24.08], [-2.7, 7.31, 2.89], [-2.7, 11.06, 3.42], [-1.35, 9.07, 4.5], [-1.35, 6.49, 4.99], [-2.71, 10.8, 6.03], [-2.7, 8.21, 6.56], [-1.39, 12.54, 7.56], [-1.36, 9.94, 8.09], [-2.7, 7.94, 9.17], [-2.7, 11.7, 9.72], [-1.35, 9.68, 10.66], [-1.35, 6.98, 11.37], [-2.71, 8.81, 12.68], [-2.67, 11.4, 12.65], [-1.36, 6.93, 14.0], [-1.41, 9.6, 14.73], [-2.72, 11.66, 15.67], [-2.72, 7.87, 16.19], [-1.37, 9.89, 17.3], [-1.42, 12.52, 17.85], [-2.7, 8.19, 18.83], [-2.71, 10.78, 19.36], [-1.35, 6.47, 20.4], [-1.35, 9.06, 20.88], [-2.7, 11.05, 21.97], [-2.7, 7.3, 22.49], [0.0, 0.98, 2.89], [0.0, 4.73, 3.42], [1.35, 2.74, 4.5], [1.35, 0.15, 4.97], [0.0, 4.47, 6.04], [0.0, 1.88, 6.57], [1.35, 6.2, 7.63], [1.36, 3.61, 8.12], [0.0, 1.62, 9.17], [0.0, 5.37, 9.73], [1.36, 3.38, 10.71], [1.42, 0.77, 11.24], [0.0, 2.48, 12.68], [0.0, 5.08, 12.67], [1.36, 0.65, 14.04], [1.35, 3.34, 14.66], [0.0, 5.32, 15.62], [0.0, 1.61, 16.18], [1.36, 3.58, 17.26], [1.35, 6.17, 17.75], [0.0, 1.84, 18.81], [0.0, 4.45, 19.34], [1.35, 0.13, 20.42], [1.35, 2.72, 20.89], [0.0, 4.72, 21.96], [0.0, 0.98, 22.5], [0.0, 7.31, 2.9], [0.0, 11.07, 3.42], [1.35, 9.07, 4.5], [1.35, 6.49, 4.99], [0.0, 10.81, 6.02], [0.0, 8.21, 6.58], [1.39, 12.54, 7.56], [1.36, 9.94, 8.09], [0.0, 7.94, 9.2], [0.0, 11.7, 9.48], [1.36, 9.68, 10.66], [1.36, 6.98, 11.37], [0.0, 8.86, 12.68], [0.0, 11.5, 11.93], [1.37, 6.94, 14.0], [1.42, 9.59, 14.73], [0.0, 11.68, 16.0], [0.0, 7.89, 16.17], [1.37, 9.89, 17.3], [1.43, 12.52, 17.85], [0.0, 8.18, 18.81], [0.0, 10.79, 19.37], [1.35, 6.47, 20.4], [1.35, 9.06, 20.88], [0.0, 11.06, 21.97], [0.0, 7.3, 22.49], [2.7, 7.31, 2.89], [2.7, 11.06, 3.42], [4.06, 9.08, 4.5], [4.06, 6.48, 4.97], [2.71, 10.8, 6.03], [2.7, 8.21, 6.56], [4.06, 12.53, 7.63], [4.06, 9.95, 8.12], [2.7, 7.94, 9.17], [2.7, 11.7, 9.72], [4.05, 9.71, 10.71], [4.0, 7.11, 11.24], [2.72, 8.81, 12.68], [2.68, 11.4, 12.65], [4.05, 6.98, 14.04], [4.06, 9.67, 14.66], [2.72, 11.66, 15.67], [2.73, 7.87, 16.19], [4.05, 9.91, 17.26], [4.06, 12.5, 17.75], [2.7, 8.19, 18.83], [2.71, 10.78, 19.36], [4.06, 6.46, 20.42], [4.06, 9.06, 20.89], [2.71, 11.05, 21.97], [2.7, 7.3, 22.49], [0.0, -1.46, 13.95]]}, "notes_on_the_results": {"doubts": ["For P as an interstitial, or on a site beside an interstitial Ru atom, at the boundary: its highest hop along [10-1-1] moves 3 atoms at once, by 6.7 Å in all, in a cell only 8.3 Å wide, so its barrier may depend on that width."]}, "run_times": ["search for forms and paths on the learned potential PET-MAD, 35 runs (95 to 129 atoms): 2 to 2,582 s each on 8 vCPUs (AMD EPYC, AMD EPYC 9755, Intel Xeon).", "search for forms and paths on the learned potential PET-MAD, 3 runs (127 to 129 atoms): 46 to 3,423 s each on 16 vCPUs (AMD EPYC 9755, Intel Xeon).", "r²SCAN relaxations of forms, paths and saddles in the DFT code, 79 runs (95 to 129 atoms): 143 to 9,339 s each on 8 vCPUs (AMD EPYC, AMD EPYC 9755, Intel Xeon, Intel Xeon Platinum 8259CL).", "r²SCAN single point, with a search for lower electronic states, in the DFT code, 16 runs (127 to 129 atoms): 40 to 53 s each on one H100.", "PBEsol stresses of the perfect crystal, for its lattice, in the DFT code (2 atoms): 13 s on 16 vCPUs (AMD EPYC).", "PBEsol single point, with a search for lower electronic states, in the DFT code, 7 runs (127 to 129 atoms): 21 to 30 s each on one H100.", "RPBE stresses of the perfect crystal, for its lattice, in the DFT code (2 atoms): 13 s on 16 vCPUs (AMD EPYC).", "RPBE single point, with a search for lower electronic states, in the DFT code, 7 runs (127 to 129 atoms): 21 to 27 s each on one H100.", "r²SCAN relaxations of forms, paths and saddles in the DFT code, 11 runs (129 atoms): 10 to 53 s each on one H100.", "force constants on the learned potential PET-MAD, from which DFT's optimiser starts, 2 runs (129 atoms): 59 to 62 s each on 8 vCPUs (AMD EPYC 9755).", "r²SCAN single point, with a search for lower electronic states, in the DFT code (128 atoms): 682 s on 16 vCPUs (AMD EPYC).", "PBEsol single point, with a search for lower electronic states, in the DFT code (128 atoms): 284 s on 16 vCPUs (AMD EPYC).", "RPBE single point, with a search for lower electronic states, in the DFT code (128 atoms): 331 s on 16 vCPUs (AMD EPYC).", "r²SCAN single point, with a search for lower electronic states, in the DFT code, 9 runs (95 to 97 atoms): 567 to 1,346 s each on 8 vCPUs (AMD EPYC, Intel Xeon).", "PBEsol single point, with a search for lower electronic states, in the DFT code, 6 runs (95 to 97 atoms): 238 to 523 s each on 8 vCPUs (AMD EPYC, AMD EPYC 9755).", "RPBE single point, with a search for lower electronic states, in the DFT code, 6 runs (95 to 97 atoms): 251 to 505 s each on 8 vCPUs (AMD EPYC, AMD EPYC 9755)."]}